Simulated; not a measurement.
{"formula": "Cr2MoO8", "space_group": "Cm", "property": "refractive index and optical absorption", "method": {"name": "r²SCAN+U+rVV10 by independent particles, moved to HSE06's gap, without excitons, local fields, phonons or spin–orbit coupling", "program": "dft", "known_error": "We have no test on magnets, and in our tests on 54 other crystals with direct gaps over 1.2 eV, it missed the refractive index measured below the gap by 3% on average."}, "notes": ["In a magnet one shift for all transitions is crude, and those within an ion's own shell, which colour many such crystals, are missing. Local fields would lower the index and the absorption most for light polarised perpendicular to its layers. In our tests on four layered semiconductors, that index less the one within the layers was 0.2 to 0.6 too high, so a large birefringence may be half the real one, and a small one many times too small or of the wrong sign.", "The onsets share the error of HSE06's gap. In our tests on 44 magnetic insulators of 3d metals, HSE06 missed the measured gap, mostly an edge of absorption, by 0.7 eV on average, and was usually too wide.", "The remaining notes are on the crystal's structure and ground state.", "In our tests on oxides, the gap in r²SCAN with a U missed measured ones by 0.5 eV on average, and was about as often too wide as too narrow.", "r²SCAN+U+rVV10 can choose the wrong magnetic order, or give one to a crystal that really has none."], "structure": {"cell": {"a": 18.214, "b": 3.637, "c": 4.377, "beta": 91.38}, "sites": [["Cr", "2a", 0, 0, 0], ["Cr", "2a", 0.3846, 0, 0.753], ["Mo", "2a", 0.1914, 0, 0.7926], ["O", "2a", 0.0028, 0, 0.3536], ["O", "2a", 0.0897, 0, 0.8667], ["O", "2a", 0.1907, 0, 0.407], ["O", "2a", 0.294, 0, 0.8784], ["O", "2a", 0.3827, 0, 0.3996], ["O", "2a", 0.4835, 0, 0.8944], ["O", "2a", 0.6919, 0, 0.9004], ["O", "2a", 0.901, 0, 0.8605]], "relaxed_in": "r²SCAN+U+rVV10 (U = 1 eV on Cr and 2.7 eV on Mo)", "starting_structure": "a calculated one from the Alexandria database"}, "values": {"refractive_index_at_long_wavelengths": 2.34, "electronic_permittivity": 5.5, "refractive_index_at_589_nm": 2.53, "refractive_index_at_589_nm_by_polarisation": {"at 13° from c": 2.36, "along b": 2.57, "at 11° from a": 2.64}, "birefringence_at_long_wavelengths": 0.17, "birefringence_at_589_nm": 0.278, "abbe_number": 6.7, "onset_of_direct_absorption_at_1_per_μm_eV": 2.76, "onset_above_band_gap_eV": 0.05, "onset_of_direct_absorption_at_10_per_μm_eV": 2.86, "direct_absorption_at_589_nm_per_μm": 0, "efficiency_of_an_ideal_solar_cell_0.5_μm_thick_by_direct_absorption_percent": 7.6}, "ground_state": {"method": "r²SCAN+U+rVV10", "program": "dft", "energy_above_hull_meV_per_atom": 97, "magnetic_order": "antiferromagnetic"}, "notes_on_the_results": {"notes": ["Every transition is moved up by 1.37 eV, which makes the least direct gap 2.76 eV, as in HSE06. The band gap in HSE06 is 2.71 eV, and without phonons nothing is absorbed between the two.", "The transition across r²SCAN+U+rVV10's least direct gap is weak: its Kane energy 2|p|²/m is 0.12 eV, as a mean over polarisations. No transition at that point up to 3.0 eV higher has a mean Kane energy of 1 eV.", "Some polarisation reaches 1 per μm at 2.76 eV, and at 2.84 eV all of them do, a spread of 0.08 eV. The first polarisation lies along b and the last at 35° from c, 90° apart.", "Up to 10 eV, the mean ε₂, smoothed by 0.1 eV, has peaks of 2.6 at 3.0 eV, 4.3 at 3.7 eV, 6.7 at 6.1 eV and 6.5 at 7.5 eV.", "Sunlight (AM1.5G) offers 3.9 mA/cm² above the band gap of 2.71 eV, of which a film 500 nm thick on a mirror, with no reflection at its front, absorbs 3.4. With only the radiative loss of a perfect absorber with that gap, a film's efficiency would be 7.6%."]}, "run_times": {"this_property": ["HSE06 single point with band energies (22 atoms, 30 k-points, bands at 11 k-points, spin-polarised): 94 s on 16 vCPUs (AMD EPYC).", "r²SCAN+U+rVV10 single point with independent-particle optics (22 atoms, 120 k-points, 30-point k-mesh for the optics, 184 bands, k·p interpolation between the k-points, spin-polarised): 74 s on 16 vCPUs (AMD EPYC).", "r²SCAN+U+rVV10 single point with independent-particle optics (22 atoms, 120 k-points, 1 k-point for the optics, 59 empty bands, spin-polarised): 1.8 min on 16 vCPUs (AMD EPYC).", "Together these used 73 vCPU-minutes."]}}